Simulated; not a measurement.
{"formula": "K2PbCuCl6", "space_group": "P2_1/c", "property": "orbital make-up of the electronic states", "method": {"name": "r²SCAN+U+rVV10 (U = 3 eV on Cu), with Löwdin's projections of the states", "program": "our DFT code", "known_error": "In our tests on eleven compounds of Cr to Ni, VASP's U, which acts on other orbitals than our DFT code's, gave the d states 1 to 9 points more of the valence edge, in one made the lowest empty state another band's, and moved the d states' centre up by up to 0.4 eV and the anion's p down by up to 0.6 in the five where those were compared, while another choice of orbitals often changes a share by 10 to 60% of itself."}, "notes": ["Our DFT code projects the states on free atoms' orbitals, made orthogonal by Löwdin's method, and our own script averages over energy, so counts and shares are approximate.", "A shell's centre is the mean energy of the middle 80% of its filled states, over all its element's atoms, and its marks are the means around their 10% and 90% points. Its count includes its share of the bonds, so a formally empty shell has one too.", "Energies are from the valence-band top, and states are counted down to −12 eV, or −17 for K 3p, Pb 6s, Pb 6p and Cl 3p. A shell may have gaps between its marks, so its centre is a mean and needn't be a level. Weight in a distant band can pull a mark far out, and the centre too.", "The U lowers the filled states of the shell that it acts on and raises the empty ones, so these figures depend on its size.", "The shares of the highest filled and the lowest empty state are means over any states that are degenerate with them. Those within 0.3 eV can differ, since a flatter band nearby can outweigh that state.", "The rest of the states lies in shells that aren't named, such as most elements' outer s, or in no orbital, as between the atoms. Most metals' empty p shells aren't projected on, so their neighbours' counts and shares take in part of that weight.", "These states are calculated without spin–orbit coupling, which would split Pb 6p.", "The remaining notes are on the crystal's structure and ground state.", "In our tests on five chlorides and bromides, the gap in r²SCAN with a U was up to 1.5 eV too narrow.", "r²SCAN+U+rVV10 can choose the wrong magnetic order, or give one to a crystal that really has none.", "Where Cu is beyond divalent, the gap and the moments can be false: r²SCAN with a U gave both to LaCuO₃, whose films are paramagnetic metals (Wang et al., arXiv:2504.07369, 2025)."], "caution": "The crystal's structure or ground state is in some doubt; see the notes after the results.", "structure": {"cell": {"a": 7.087, "b": 7.534, "c": 12.279, "beta": 126.56}, "sites": [["K", "4e", 0.274, 0.0788, 0.7486], ["Pb", "2a", 0, 0, 0], ["Cu", "2d", 0.5, 0, 0.5], ["Cl", "4e", 0.181, 0.0229, 0.279], ["Cl", "4e", 0.2562, 0.6812, 0.0449], ["Cl", "4e", 0.3759, 0.2094, 0.0528]], "relaxed_in": "r²SCAN+U+rVV10 (U = 3 eV on Cu)", "starting_structure": "a calculated one from the Alexandria database"}, "values": {"filled_shells": {"K 3p": {"electrons_per_atom": 6.0, "centre_eV": -12.08, "lower_mark_eV": -12.1, "upper_mark_eV": -12.0}, "Pb 6s": {"electrons_per_atom": 1.9, "centre_eV": -6.3, "lower_mark_eV": -8.3, "upper_mark_eV": -0.6}, "Pb 6p": {"electrons_per_atom": 1.3, "centre_eV": null, "lower_mark_eV": null, "upper_mark_eV": -1.8}, "Cu 3d": {"electrons_per_atom": 9.3, "centre_eV": -3.82, "lower_mark_eV": -5.0, "upper_mark_eV": -1.9}, "Cl 3p": {"electrons_per_atom": 5.6, "centre_eV": -2.12, "lower_mark_eV": -4.0, "upper_mark_eV": -1.1}}, "shares_within_0.3_eV_of_the_valence_band_top_percent": {"Cl 3p": 71, "Pb 6s": 15, "Cu 3d": 12, "Pb 6p": 1, "the rest": 2}, "shares_within_0.3_eV_of_the_conduction_band_bottom_percent": {"Cu 3d": 54, "Cl 3p": 37, "Pb 6p": 3, "Pb 6s": 3, "the rest": 3}, "shares_of_the_highest_filled_state_percent": {"Cl 3p": 72, "Pb 6s": 15, "Cu 3d": 11, "the rest": 1}, "shares_of_the_lowest_empty_state_percent": {"Cu 3d": 60, "Cl 3p": 33, "Pb 6p": 4, "the rest": 4}}, "ground_state": {"method": "r²SCAN+U+rVV10", "program": "our DFT code", "energy_above_hull_meV_per_atom": 50, "magnetic_order": "antiferromagnetic"}, "notes_on_the_results": {"notes": ["Part of Pb 6p lies far down, among the s bands, which pull its lower mark down to −14.5 eV, and can pull its centre too, which comes out at −5.01 eV, so neither is given as a value.", "The highest energy at which K 3p holds most of the states is −12.00 eV, and the next band begins 4.40 eV above that.", "The remaining notes are on the crystal's structure and ground state.", "The electrons with a U may settle in several states, and this is the lowest that a search found in this cell.", "The ground state's band edges weren't searched for again with spin–orbit coupling, so its gap with that may be too wide."]}, "run_times": {"this_property": ["Our DFT code, r²SCAN+U+rVV10 single point with density of states (40 atoms, 36 k-points, 200-point k-mesh for the density of states, spin-polarised): 16 min on 16 vCPUs (Intel Xeon)."]}}